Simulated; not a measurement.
{"formula": "Ca2InGaSe5", "space_group": "Cmc2_1", "property": "electric field gradients and quadrupole couplings", "method": {"name": "r²SCAN+rVV10", "program": "dft", "known_error": "In our tests on 74 crystals, 83 quadrupole couplings of various elements lay typically 10% from the measured ones, and within 25% four times in five, though small ones can be far off."}, "notes": ["The gradients are for atoms at rest. Vzz is the tensor's principal value of largest size. A coupling is the size of eQVzz/h, for the isotope's tabulated quadrupole moment Q (Stone, IAEA, INDC(NDS)-0833, 2021). A site's number counts its element's sites in the structure's order.", "Spin–orbit coupling is left out, which can move the gradients at and beside In. In our tests it moved some heavy elements' by next to nothing, and Bi's in Bi₂Se₃ by over half.", "The remaining notes are on the crystal's structure and ground state.", "The gap in r²SCAN+rVV10 is typically 20 to 30% too narrow, by our tests."], "caution": "Some of these results are doubtful; see the notes after them.", "values": {"sites": {"Ca1": {"Vzz_1e21_V_per_m2": 1.34, "asymmetry": 0.84, "isotope": "43Ca", "quadrupole_coupling_size_MHz": 1.32, "highest_NQR_line_MHz": 0.261}, "Ca2": {"Vzz_1e21_V_per_m2": -1.39, "asymmetry": 0.31, "isotope": "43Ca", "quadrupole_coupling_size_MHz": 1.38, "highest_NQR_line_MHz": 0.292}, "In": {"Vzz_1e21_V_per_m2": 2.9, "asymmetry": 0.21, "isotope": "115In", "quadrupole_coupling_size_MHz": 54.2, "highest_NQR_line_MHz": 9.0}, "Ga": {"Vzz_1e21_V_per_m2": -3.31, "asymmetry": 0.65, "Vzz_axis": "towards a neighbouring Se", "isotope": "69Ga", "quadrupole_coupling_size_MHz": 13.7, "highest_NQR_line_MHz": 7.31}, "Se1": {"Vzz_1e21_V_per_m2": 18.7, "asymmetry": 0.98}, "Se2": {"Vzz_1e21_V_per_m2": -14.3, "asymmetry": 0.47}, "Se3": {"Vzz_1e21_V_per_m2": -5.28, "asymmetry": 0.44}, "Se4": {"Vzz_1e21_V_per_m2": 15.8, "asymmetry": 0.46}, "Se5": {"Vzz_1e21_V_per_m2": 19.8, "asymmetry": 0.18}}}, "structure": {"cell": {"a": 3.926, "b": 18.263, "c": 12.232}, "sites": [["Ca", "4a", 0, 0.1097, 0], ["Ca", "4a", 0, 0.1207, 0.3634], ["In", "4a", 0, 0.2196, 0.6434], ["Ga", "4a", 0, 0.4396, 0.23], ["Se", "4a", 0, 0.0448, 0.6165], ["Se", "4a", 0, 0.2817, 0.9905], ["Se", "4a", 0, 0.314, 0.2956], ["Se", "4a", 0, 0.3616, 0.6758], ["Se", "4a", 0, 0.4994, 0.3999]], "relaxed_in": "r²SCAN+rVV10", "starting_structure": "a calculated one from the Alexandria database"}, "ground_state": {"method": "r²SCAN+rVV10", "program": "dft", "energy_above_hull_meV_per_atom": 37, "magnetic_order": "none"}, "notes_on_the_results": {"notes": ["By Löwdin's projections, Ga's p orbital along the axis of Vzz holds 0.61 electrons, and the two across it 0.59 each on average. These counts move charge from anions to cations, so they compare only between sites with like neighbours, and to about 0.03 electron. In our tests an imbalance of under 0.2 electron followed the gradient poorly.", "Where the asymmetry is near 1, Vzz's sign and axis say little."]}, "run_times": {"this_property": ["r²SCAN+rVV10 single point with electric field gradients (18 atoms, 80 k-points): 19 s on 16 vCPUs (AMD EPYC).", "r²SCAN+rVV10 single point (18 atoms, 80 k-points): 28 s on 16 vCPUs (AMD EPYC).", "Together these used 13 vCPU-minutes."]}}